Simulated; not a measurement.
{"formula": "HfNb2As", "space_group": "Cmcm", "property": "electric field gradients and quadrupole couplings", "method": {"name": "r²SCAN", "program": "dft", "known_error": "In our tests on 74 crystals, 83 quadrupole couplings of various elements lay typically 10% from the measured ones, and within 25% four times in five, though small ones can be far off."}, "notes": ["The gradients are for atoms at rest. Vzz is the tensor's principal value of largest size. A coupling is the size of eQVzz/h, for the isotope's tabulated quadrupole moment Q (Stone, IAEA, INDC(NDS)-0833, 2021).", "Spin–orbit coupling is left out, which can move the gradients at and beside Hf. In our tests it moved some heavy elements' by next to nothing, and Bi's in Bi₂Se₃ by over half."], "caution": "Some of these results are doubtful; see the notes after them.", "structure": {"cell": {"a": 3.552, "b": 10.037, "c": 8.235}, "sites": [["Hf", "4c", 0, 0.0389, 0.25], ["Nb", "8f", 0, 0.3537, 0.0515], ["As", "4c", 0, 0.7531, 0.25]], "relaxed_in": "r²SCAN", "starting_structure": "a calculated one from the Alexandria database"}, "values": {"sites": {"Hf": {"Vzz_1e21_V_per_m2": 11.9, "asymmetry": 0.65, "isotope": "177Hf", "quadrupole_coupling_size_MHz": 972, "highest_NQR_line_MHz": 199}, "Nb": {"Vzz_1e21_V_per_m2": -5.55, "asymmetry": 0.47, "isotope": "93Nb", "quadrupole_coupling_size_MHz": 43.0, "highest_NQR_line_MHz": 7.03}, "As": {"Vzz_1e21_V_per_m2": 3.3, "asymmetry": 0.13, "Vzz_axis": "along b (towards a neighbouring Hf)", "isotope": "75As", "quadrupole_coupling_size_MHz": 24.8, "highest_NQR_line_MHz": 12.5}}}, "ground_state": {"method": "r²SCAN", "program": "dft", "energy_above_hull_meV_per_atom": 42, "magnetic_order": "none"}, "notes_on_the_results": {"notes": ["By Löwdin's projections, As's p orbital along the axis of Vzz holds 1.23 electrons, and the two across it 1.24 each on average. These counts move charge from anions to cations, so they compare only between sites with like neighbours, and to about 0.03 electron. In our tests an imbalance of under 0.2 electron followed the gradient poorly.", "At Hf and Nb, a coarser mesh of k-points may change the gradient by up to a quarter, or by 0.04 × 10²¹ V/m² where it is small."]}, "run_times": {"this_property": ["r²SCAN single point with electric field gradients, 2 runs (8 atoms): 16 s (1,280 k-points) and 22 s (2,688 k-points) on 16 vCPUs (AMD EPYC).", "r²SCAN single point (8 atoms, 600 k-points): 43 s on 4 vCPUs (AMD EPYC).", "Together these used 13 vCPU-minutes."]}}